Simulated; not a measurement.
{"conductor": "TiC (rock salt)", "boundary": "Σ59 (553)[1-10] symmetric tilt boundary", "disorientation_deg": 46.0, "series": ["The resistance of grain boundaries in TiC (rock salt): symmetric tilt about [1-10]", "The resistance of the Σ59 (553)[1-10] symmetric tilt boundary in cubic conductors"], "method": "Landauer transmission at zero bias between two semi-infinite perfect crystals, from plane-wave PAW DFT in our DFT code, in r²SCAN, PBEsol and LAK (the meta-GGA of Lebeda, Aschebrock and Kümmel), all on one structure. The junction's potential comes from a slab of 244 atoms, with about 25 Å or more of each crystal, k-points that span 57 Å or more, Fermi–Dirac occupations at 300 K and no search for lower electronic states. Each crystal's potential comes from a bulk run of its own. The plane waves fade out smoothly around 390 eV in r²SCAN, 390 eV in PBEsol and 570 eV in LAK. The conductance per area, G, is averaged over the electrons' energies at 300 K, with the atoms at rest, and is summed over 1,004 inequivalent k-points in r²SCAN, which the program refined. With G₁ and G₂ the perfect crystals' ballistic conductances, the specific resistance is 1/G − (1/G₁ + 1/G₂)/2, a formula that takes the arriving electrons' directions to be randomised. 1 fΩ m² is 10⁻¹⁵ Ω m². In r²SCAN, PBEsol and LAK we left out the program's second self-consistent run, at 300 K and on refined k-points.", "structure_found_by": "The clean boundary is flat, ordered and at 0 K. 4,171 trials on interatomic potentials, ranked by the learned potential PET-MAD, proposed its forms, at the crystal's own composition. r²SCAN relaxed the best in a periodic bicrystal, whose boundaries are about 13 Å apart, and this is the lowest that ended soundly, or the simplest that ties with it. It was then set between two perfect crystals at r²SCAN's lattice, which were held at the offset of that bicrystal's grains, and r²SCAN relaxed the 19 Å between them again, in a slab with about 7 Å or more of each.", "tests": "On 15 ordered grain boundaries in 11 conductors, 25 Å of each crystal in the slab changed the resistance by at most 0.5%. Relaxing a region about 10 Å thicker around each of those boundaries changed its resistance by at most 2%. As a second code, SIESTA with TBtrans repeated 200 of our smaller ordered boundaries in PBEsol, on the same structures and by the same formula. Of those, 95 had a guest, and 183 were drawn at random. It gave no result on 2 more. Our DFT code's whole resistance differed from SIESTA's by a median 1.3%, and by at most 20%.", "lab_check": "We found no usable measurement of the resistance of a boundary or fault in such a compound. On elemental metals' clean boundaries this method missed its lab check, as in earlier studies, since real polycrystals resisted up to several times as much.", "doubts": ["Some of these results are doubtful; see the notes after them."], "results": {"r²SCAN": {"specific_resistance_fOhm_m2": 14.3, "conductance_per_fOhm_m2": 0.05783, "perfect_crystal's_ballistic_conductance_per_fOhm_m2": 0.331, "percent_of_channels_reflected": 82.5, "program's_estimate_of_the_k_sum's_error_in_the_conductance_percent": 0.9}, "PBEsol": {"specific_resistance_fOhm_m2": 13.3, "conductance_per_fOhm_m2": 0.06099, "perfect_crystal's_ballistic_conductance_per_fOhm_m2": 0.327, "percent_of_channels_reflected": 81.3, "program's_estimate_of_the_k_sum's_error_in_the_conductance_percent": 0.8}, "LAK": {"specific_resistance_fOhm_m2": 14.6, "conductance_per_fOhm_m2": 0.05683, "perfect_crystal's_ballistic_conductance_per_fOhm_m2": 0.335, "percent_of_channels_reflected": 83.0, "program's_estimate_of_the_k_sum's_error_in_the_conductance_percent": 0.9}}, "range_across_methods_as_percent_of_their_mean": 9.0, "resistivity_that_one_such_boundary_across_a_line_every_10_nm_would_add_uOhm_cm": {"r²SCAN": 143, "PBEsol": 133, "LAK": 146}, "copper_calculated_likewise": {"boundary": "Σ5 (210)[001] symmetric tilt boundary", "specific_resistance_fOhm_m2": {"r²SCAN": 0.142, "PBEsol": 0.14, "LAK": 0.146}, "this_boundary's_over_that": {"r²SCAN": 100, "PBEsol": 95, "LAK": 100}}, "the_boundary": {"about": "In r²SCAN, for the clean boundary in the periodic bicrystal. A bond joins unlike atoms within 2.7 Å. An atom is disturbed if its neighbours lie, as a root mean square, over a tenth of the shortest bond from their places in either grain.", "lattice_constants_A": [4.328, 4.328, 4.328], "energy_J_m2": 2.516, "excess_volume_A3_per_A2": 0.41, "repeat's_area_A2": 36.0, "the_boundary's_plane_is": "no mirror or glide plane", "disturbed_atoms_per_nm2": 58.4, "net_bonds_missing_per_nm2": 16.7, "shortest_distances_A": {"bicrystal": {"C–C": 1.36, "C–Ti": 2.01, "Ti–Ti": 2.59}, "bulk": {"C–C": 3.06, "C–Ti": 2.16, "Ti–Ti": 3.06}}}, "its_electrons": {"method": "r²SCAN", "percent_reflected_at_0.15_eV_below_the_Fermi_level_at_it_and_0.15_eV_above": [88, 83, 80], "least_and_most_Bader_charge_e": {"between_the_crystals": {"C": [-1.92, -1.03], "Ti": [1.42, 1.79]}, "in_the_lower_crystal": {"C": -1.79, "Ti": 1.79}}}, "structure": {"repeat_in_the_plane_A": [[3.0601, 0.0, 0.0], [1.53, 11.7524, 0.0]], "lower_crystal": {"fills_the_heights_below_A": 3.34, "vectors_A": [[-3.0601, 0.0, 0.0], [1.53, -11.7524, 0.0], [-1.53, 2.5895, 0.5634]], "atoms_A": [["Ti", 3.06, 12.498, 2.636], ["C", 3.06, 11.701, 6.298]]}, "atoms_between_A": [["C", 3.06, 10.508, 3.482], ["Ti", 1.53, 5.927, 3.76], ["C", 3.06, 1.344, 4.047], ["Ti", 3.06, 8.52, 4.32], ["C", 1.53, 3.932, 4.605], ["Ti", 1.53, 11.109, 4.878], ["C", 3.06, 6.523, 5.163], ["Ti", 1.53, 1.941, 5.449], ["C", 1.53, 9.117, 5.731], ["Ti", 3.06, 4.519, 5.993], ["C", 3.06, 11.707, 6.306], ["Ti", 1.53, 7.126, 6.556], ["C", 3.06, 2.54, 6.873], ["Ti", 3.06, 9.72, 7.117], ["C", 1.53, 5.118, 7.414], ["Ti", 3.06, 0.552, 7.691], ["C", 3.06, 7.722, 7.975], ["Ti", 1.53, 3.131, 8.267], ["C", 1.53, 10.313, 8.563], ["Ti", 3.06, 5.69, 8.748], ["C", 1.53, 1.154, 9.146], ["Ti", 1.53, 8.351, 9.334], ["C", 3.06, 3.74, 9.74], ["Ti", 3.06, 10.897, 9.926], ["C", 1.53, 6.299, 10.191], ["Ti", 3.06, 1.739, 10.492], ["C", 3.06, 8.895, 10.86], ["Ti", 1.53, 4.35, 11.114], ["Ti", 3.06, 6.865, 11.37], ["C", 1.53, 11.491, 11.409], ["C", 1.53, 2.377, 12.049], ["Ti", 1.53, 9.492, 12.235], ["Ti", 1.53, 0.285, 12.671], ["C", 3.06, 5.194, 12.697], ["C", 1.53, 2.325, 13.41], ["C", 3.06, 10.288, 13.673], ["Ti", 3.06, 6.996, 13.955], ["Ti", 1.53, 4.467, 14.192], ["C", 3.06, 9.088, 14.317], ["Ti", 3.06, 1.952, 14.958], ["C", 1.53, 6.434, 15.159], ["Ti", 3.06, 11.016, 15.631], ["C", 3.06, 3.847, 15.652], ["Ti", 1.53, 8.392, 16.107], ["C", 1.53, 1.242, 16.244], ["Ti", 3.06, 5.796, 16.604], ["C", 1.53, 10.401, 16.822], ["Ti", 1.53, 3.271, 17.144], ["C", 3.06, 7.831, 17.404], ["Ti", 3.06, 0.681, 17.749], ["C", 1.53, 5.226, 17.969], ["Ti", 3.06, 9.802, 18.335], ["C", 3.06, 2.646, 18.528], ["Ti", 1.53, 7.208, 18.853], ["C", 1.53, 0.055, 19.105], ["Ti", 3.06, 4.63, 19.4], ["C", 1.53, 9.217, 19.673], ["Ti", 1.53, 2.052, 19.961], ["C", 3.06, 6.624, 20.234], ["Ti", 1.53, 11.212, 20.538], ["C", 1.53, 4.034, 20.796], ["Ti", 3.06, 8.611, 21.098], ["C", 3.06, 1.447, 21.361], ["Ti", 1.53, 6.024, 21.642], ["C", 3.06, 10.61, 21.928], ["Ti", 3.06, 3.436, 22.205]], "upper_crystal": {"fills_the_heights_above_A": 22.347, "vectors_A": [[3.0601, 0.0, 0.0], [-1.53, 11.7524, 0.0], [1.53, -2.5895, 0.5634]], "atoms_A": [["Ti", 1.53, -0.746, 15.445], ["C", 1.53, 0.051, 19.108]]}}, "notes_on_the_results": {"doubts": ["In the transmission's longer slab r²SCAN leaves a force of 0.15 eV/Å on a relaxed atom."]}, "run_times": ["r²SCAN relaxation between two leads, in our DFT code (116 atoms): 105 s on 32 vCPUs (AMD EPYC 9755).", "r²SCAN transmission in our DFT code (244 atoms): 3,015 s on 32 vCPUs (AMD EPYC).", "PBEsol transmission in our DFT code (244 atoms): 4,128 s on 32 vCPUs (Intel Xeon).", "LAK transmission in our DFT code, in which at least one calculation stopped for want of memory (244 atoms): 1,047 s on 32 vCPUs (AMD EPYC 9755).", "LAK transmission in our DFT code (244 atoms): 247 s on one H100."]}